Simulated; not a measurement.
{"formula": "LiSn2As2", "space_group": "R-3m", "property": "the elastic constants, and the bulk, shear and Young's moduli, in a hybrid", "method": {"name": "small strains in a hybrid, starting from the crystal as relaxed in PBE0", "program": "dft", "run_in": "PBE0", "as_run": ["The DFT code strained the relaxed crystal in PBE0. Its stresses are corrected for a coarse k-mesh by runs of r²SCAN. r²SCAN has next to no gap there, so a second coarse mesh checks that correction. With unscreened exchange a metal's shear constants may be further off."], "by_quantity": ["elastic constant C₁₁, elastic constant C₁₂, elastic constant C₁₃, elastic constant C₃₃, elastic constant C₄₄, elastic constant C₆₆: PBE0; from a calculation that gave no moduli"], "in_general": "The crystal is strained slightly along each independent direction, in the hybrid that relaxed it and its own magnetic order. Each cell's atoms are relaxed on a coarse k-mesh, and r²SCAN's change of stress on a fine one corrects for that, except in a magnetic or correlated insulator, or where a strain nearly closes r²SCAN's gap. The moduli are Hill's means at 0 K. The DFT code relaxes the crystal and each strained cell's atoms, and gives the stresses. Our own scripts combine them and fit the constants.", "caveats": ["Those differ slightly, which adds to the error of any difference between the runs, and can by itself fail a check.", "The real crystal has Sn in place of some of this Li. This is the ideal LiSn₂As₂."]}, "caution": "Some of these results are doubtful; see the notes after them.", "structure": {"cell": {"a": 3.968, "c": 26.147}, "sites": [["Li", "3a", 0, 0, 0], ["Sn", "6c", 0, 0, 0.2135], ["As", "6c", 0, 0, 0.4004]], "relaxed_in": "PBE0", "starting_structure": "a calculated one, made by putting other elements into a structure from the Materials Project or the Crystallography Open Database and relaxing it with the learned potential PET-OMat"}, "values": {"bulk_modulus_in_GPa": null, "shear_modulus_in_GPa": null, "Young's_modulus_in_GPa": null}, "notes_on_the_results": {"notes": ["The DFT code strained the relaxed crystal in PBE0. Its stresses are corrected for a coarse k-mesh by runs of r²SCAN. r²SCAN has next to no gap there, so a second coarse mesh checks that correction. With unscreened exchange a metal's shear constants may be further off.", "Elastic constants in GPa (atoms relaxed under strains of about 2%, x along a and y in the plane of a and b): C₁₁ = 69.4, C₁₂ = 69.0, C₁₃ = 11.7, C₃₃ = 53.5, C₄₄ = −9.9, C₁₄ = 30.1.", "The crystal is mechanically unstable, and has no moduli: a strain in the proportions ε₁ = −0.4, ε₂ = 0.4, ε₄ = 1 lowers its energy.", "The constants are rough, as the different strains' results disagree by up to 10 GPa.", "A strain moves atoms by up to 0.17 Å, so a constant may depend on the strain's size.", "With 196 k-points on the coarse mesh in place of 100, it isn't clearly stable either."], "on_the_method": {"caveats": ["The crystal is mechanically unstable, and has no moduli: a strain in the proportions ε₁ = −0.4, ε₂ = 0.4, ε₄ = 1 lowers its energy.", "The constants are rough, as the different strains' results disagree by up to 10 GPa.", "With 196 k-points on the coarse mesh in place of 100, it isn't clearly stable either."]}}, "run_times": {"this_calculation": ["r²SCAN relaxation in a fixed cell for the elastic constants, 5 runs (5 atoms, 17×17×17 k-mesh): from 54 s (5 steps) to 3.6 min (7 steps) on 16 vCPUs (AMD EPYC), summing to 13 min.", "PBE0 relaxation in a fixed cell for the elastic constants, 4 runs (5 atoms, 100 k-points): from 3.8 min (6 steps) to 11 min (8 steps) on 16 vCPUs, summing to 24 min.", "r²SCAN single point for the elastic constants, 8 runs (5 atoms): from 6 s (100 k-points) to 7 s (196 k-points) on 4 vCPUs (AMD EPYC), summing to 52 s.", "r²SCAN single point for the elastic constants, 4 runs (5 atoms, 17×17×17 k-mesh): 41 to 58 s each on 16 vCPUs (Intel Xeon), summing to 3.1 min.", "PBE0 single point for the elastic constants, 4 runs (5 atoms, 196 k-points): 75 s to 2.8 min each on 16 vCPUs, summing to 7.9 min.", "Together these used 13 vCPU-hours."]}}